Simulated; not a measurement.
{"what": "the Ga 2p and O 1s XPS lines at a defect", "defect": "a dangling bond on Ga, backed by two As and one O", "place": "0.3 Å into the In₀.₅Ga₀.₅As from interface 2, the lower cation-terminated (001) face of In₀.₅Ga₀.₅As under Al₂O₃", "stack": "Al₂O₃ on cation-terminated In₀.₅Ga₀.₅As(001)", "series": ["XPS lines: the dangling bonds of one stack, in a stack of Al₂O₃ on cation-terminated In₀.₅Ga₀.₅As(001)"], "model": "The clean cell has 262 atoms and is 11.8 × 11.7 Å in the plane. It repeats 19 Å of In₀.₅Ga₀.₅As and 13 Å of amorphous Al₂O₃, with no vacuum. The cell is a periodic stack of 19 Å of In₀.₅Ga₀.₅As(001), at its own r²SCAN lattice in the plane, and 13 Å of amorphous Al₂O₃, of about 3.2 g/cm³. The alloy is ordered, with In and Ga in alternate planes that are normal to the interface. The channel's two faces have 19 In–O, 14 Ga–O and 2 Ga–H bonds. The film has just enough oxygen to close every shell. The learned potentials NEP89 and PET-MAD melted the film and cooled it over about 140 ps, with restraints that kept the faces' chosen bonds, the layers and a small dipole, and kept it from crystallising. It was chosen from several such quenches for a clean gap and a weak field in the channel, in r²SCAN. r²SCAN made and undid 12 defects in it, to let it settle, and relaxed its atoms and its period. A real interface has many local structures, and this is only one model. The disorder of so small a cell leaves a built-in field of about 0.5 V/nm in the film, in HSE06, which shifts its levels with depth.", "method": "XPS binding energies by ΔSCF in VASP 6.6.1, with plane waves to 420 eV and PAW potentials, in the screened hybrid HSE06, the meta-GGA r²SCAN and the GGA PBEsol, each self-consistent. A binding energy is the total energy with one core electron taken from one atom, less the ground state's, with the atoms held. The valence electrons relax about the hole. The hole is spherical and has no spin, and the other core electrons are frozen, so there are no multiplets, spin–orbit splittings, satellites or widths. The structures were relaxed beforehand in our DFT code's HSE06. The runs have the one k-point (¼, ¼, ¼). The electron leaves the cell, and the hole's periodic images are removed by this study's own solution of Komsa and Pasquarello's model, with the layers' calculated optical permittivities. That leaves a lone hole at its nearest interface, with the thick layer on each side going on for ever, and with any layer of under 8.5 Å between them as it is. No layer has free carriers. The defect has the lowest form that a search found near its site, from starts that were built by rule or proposed by learned potentials. It's named as it was built, and its bonds show what it became. Only a few of the added and near atoms have a hole. Most near ones were picked for a bond to an added atom or for the largest change of their potential in our DFT code, so they aren't typical. Each charge has the spin that a search for lower electronic states found in our DFT code, and keeps it with the hole. Of the charges that stayed at the defect, those given are up to three that HSE06 has lowest as the Fermi level crosses the gap of In₀.₅Ga₀.₅As, with the one at its top, and the neutral one of a bare O vacancy. None under −4 was tried, and those over +4 only for some impurities and added protons. The defect's own images are removed by that model too, with static permittivities, and its cell is lined up with the clean stack at the far atoms. The PAW files are Al_GW, As_GW, Ga_d, H, In_d and O. VASP's warning from BRMIX comes once, as a charged cell's run starts from neutral atoms' densities, and is harmless there. Where mixing didn't settle, a run went on by direct minimisation, and any error from FEXCP is that first try's.", "known_errors": "Against measurements, this study's HSE06 values (r²SCAN's at metals) were off on average by 0.32 eV (28.4%) in 55 shifts of atoms at interfaces or defects (with the right sign in 50 of the 51 of 0.3 eV or more), 0.33 eV (12.1%) in 16 shifts between layers (with the right sign in 16 of the 16 of 0.3 eV or more) and 0.42 eV (42% of a typical shift of 1 eV) in 38 lines counted from another element's or from a metal's Fermi level. Our marks are 25% with nine right signs in ten for each of the first two groups, and 0.5 eV for the third. By those, the first misses. Without GeO₂'s values, whose miss led us to change Ge's PAW file, the first group was 0.29 eV (26.6%) off, and the first misses. 49 more measured values have no calculated one. A measured peak's assignment to a bonding is itself often inferred, and some were measured on another shell, as Ga's and Ge's 3d. Of the shifts in the first two groups, Ga's 6 were 0.39 eV (55%) off, too small; O's 12 were 0.50 eV (32.1%) off. As a test of the frozen core, HSE06's shifts between gas molecules were set against all-electron ΔSCF in PySCF: Ga 2p was, on average over 2 shifts, 0.08 eV (5%) too large; O 1s was, on average over 15 shifts, 0.02 eV (1%) off. In r²SCAN, a cell of twice the area moved six shifts in three clean stacks by up to 0.04 eV (4% of a shift of 1 eV), and a 4 × 4 mesh of k-points by up to 0.01. A shift between two layers includes this model's interface dipole. Its error can only be judged from the band offsets, which have the functional's own error too. In our DFT code's HSE06 its barrier for holes from In₀.₅Ga₀.₅As into amorphous Al₂O₃, as a mean over its interfaces, is 0.50 eV (19%) under one laboratory's measurement. Over this study's defects the size checks average 0.02, 0.03 and 0.07 eV at charges 0, ±1 and ±2 (about 9, 3 and 6% of the initial-state changes), though far-reaching forms have none. At ±3 and ±4, where few have one, the correction for the defect's images averages 0.4 eV (25%). No higher charge has one, so those are the least sure. ", "conventions": "A shift is positive where the binding energy is higher, and counts from a layer's mean line in the clean stack: Ga 2p from that of the In₀.₅Ga₀.₅As and O 1s from that of the amorphous Al₂O₃. A mean line is that of the layer's regular inner atoms, with their mean initial state and the mean screening of up to three of them. A shift's initial-state part is that of the core's Kohn–Sham level in the ground state, and its final-state part is the rest, which comes from how the hole is screened. Each binding energy is calculated as a difference from the same line in a gas, and put on an absolute scale by the measured O 1s at 539.9 eV in H₂O (as given in Huang, J. Chem. Theory Comput., 20, 7990, 2024). A shift uses no measured value. The valence edge of In₀.₅Ga₀.₅As is its bulk's, at the layer's middle in the clean stack, in each functional's own bands, and a crystal's includes spin–orbit coupling. Its distance from this cell's last filled level is our DFT code's, with r²SCAN's for PBEsol. A measurement from the Fermi level is higher by that level's height over the edge. An IAO charge is an atom's charge in our DFT code's intrinsic atomic orbitals, in HSE06, without the hole. Atoms keep their numbers in the clean stack. A depth counts from the plane that divides two layers, which an interface's own atoms can lie on either side of. Interface 1 is the upper cation-terminated (001) face of In₀.₅Ga₀.₅As under Al₂O₃. Interface 2 is the lower cation-terminated (001) face of In₀.₅Ga₀.₅As under Al₂O₃. Added atoms follow the last. A change is an atom's binding energy with the defect, less its own in the clean stack. Places in Å count from the defect's centre, with z across the layers. A size check is what a cell of twice the area, relaxed again, would add to a line's initial-state part, going by the potential at that atom in our DFT code's HSE06. The values don't include it.", "mean_lines_of_the_clean_stack": [{"line": "Ga 2p", "layer": "In₀.₅Ga₀.₅As", "inner_atoms": 20, "of_which_a_hole_counts_in_the_mean": 1, "shift_eV": "the zero", "Ga 2p binding energy from the valence edge of In₀.₅Ga₀.₅As, less that of gaseous GaCl₃ from the vacuum, eV": {"HSE06": -9.54, "r²SCAN": -9.33, "PBEsol": -9.05}, "standard_deviation_of_their_initial_state_shifts_in_PBEsol_eV": 0.04, "slope_of_the_layer's_initial_state_shifts_along_z_in_PBEsol_eV_per_nm": 0.04, "part of the line that is screening by the other layers, in the continuum model, eV": 0.02}, {"line": "O 1s", "layer": "amorphous Al₂O₃", "inner_atoms": 50, "of_which_a_hole_counts_in_the_mean": 3, "shift_eV": "the zero", "O 1s binding energy from the valence edge of In₀.₅Ga₀.₅As, eV": {"HSE06": 530.66, "r²SCAN": 530.93, "PBEsol": 531.13}, "standard_deviation_of_their_initial_state_shifts_in_PBEsol_eV": 0.35, "slope_of_the_layer's_initial_state_shifts_along_z_in_PBEsol_eV_per_nm": -0.34, "part of the line that is screening by the other layers, in the continuum model, eV": -0.15}], "the_same_atoms_in_the_clean_stack": [{"atom": "Ga2", "place": "0.5 Å into the In₀.₅Ga₀.₅As from interface 2", "bonds_angstrom": {"H122": 1.566, "O118": 1.856, "As9": 2.485, "As10": 2.586}, "iao_charge": 0.48, "Ga 2p shift, eV": {"HSE06": -0.42, "r²SCAN": -0.4, "PBEsol": -0.41}, "parts_of_PBEsol's_shift_eV": {"initial_state": -0.87, "final_state": 0.46}}, {"atom": "O118", "place": "0.1 Å into the amorphous Al₂O₃ from interface 2", "bonds_angstrom": {"Al197": 1.745, "Ga2": 1.856}, "bond_angles_degrees": [111], "iao_charge": -0.88, "O 1s shift, eV": {"HSE06": -1.63, "r²SCAN": -1.64, "PBEsol": -1.56}, "parts_of_PBEsol's_shift_eV": {"initial_state": -0.28, "final_state": -1.28}}], "with_the_defect": [{"charge": "+1", "net_spin_moment_mu_B": 0, "Fermi levels at which our DFT code's HSE06 has it lowest of the charges that stayed at the defect, in eV over the valence edge of In₀.₅Ga₀.₅As where that layer comes nearest, in a gap of 0.52 eV": [0.0, 0.52], "place": "0.9 Å into the In₀.₅Ga₀.₅As from interface 2", "atoms_with_a_hole": [{"atom": "Ga2", "which": "0.0 Å from the defect's centre", "place": "0.9 Å into the In₀.₅Ga₀.₅As from interface 2", "bonds_angstrom": {"O118": 1.803, "As9": 2.421, "As10": 2.498}, "bond_angles_degrees": [107, 119, 129], "iao_charge": 0.62, "Ga 2p shift, eV": {"HSE06": 0.82, "r²SCAN": 0.74, "PBEsol": 0.61}, "parts_of_PBEsol's_shift_eV": {"initial_state": 0.25, "final_state": 0.36}, "change_eV": {"HSE06": 1.24, "r²SCAN": 1.14, "PBEsol": 1.02}, "parts_of_PBEsol's_change_eV": {"initial_state": 1.12, "final_state": -0.1}, "size_check_eV": 0.0}, {"atom": "O118", "which": "1.8 Å from the defect's centre", "place": "0.1 Å into the amorphous Al₂O₃ from interface 2", "bonds_angstrom": {"Al197": 1.768, "Ga2": 1.803}, "bond_angles_degrees": [116], "iao_charge": -0.84, "O 1s shift, eV": {"HSE06": -0.86, "r²SCAN": -0.91, "PBEsol": -0.9}, "parts_of_PBEsol's_shift_eV": {"initial_state": 0.51, "final_state": -1.41}, "change_eV": {"HSE06": 0.77, "r²SCAN": 0.73, "PBEsol": 0.66}, "parts_of_PBEsol's_change_eV": {"initial_state": 0.78, "final_state": -0.12}, "size_check_eV": -0.01}], "near_atoms_angstrom": {"Ga2": [0.0, 0.0, 0.0], "O118": [-1.39, 0.62, -0.97], "As9": [-0.8, -1.91, 1.24], "As10": [2.03, 1.21, 0.81], "O121": [-0.99, -1.9, -2.07], "Al197": [-2.15, -0.56, -2.05], "In17": [-2.42, -0.31, 2.57], "Ga20": [0.66, 2.55, 2.53], "O249": [0.32, -0.26, -3.83], "Al258": [0.29, -2.13, -3.32], "In1": [-1.94, -3.42, -0.61], "As11": [-0.86, 3.95, 1.16], "As25": [-0.72, 1.1, 4.0], "In3": [-2.84, 3.09, -0.38], "O126": [-3.74, -1.41, -1.5], "As14": [-3.98, 1.19, 1.03], "Ga18": [0.65, -3.2, 2.79]}, "PBEsol's initial-state changes of the near atoms' lines, with no hole, eV": {"Ga2 2p": 1.12, "O118 1s": 0.78, "As9 3d": 0.48, "As10 3d": 0.51, "O121 1s": 0.39, "Al197 2p": 0.45, "In17 3d": 0.28, "Ga20 2p": 0.3, "O249 1s": 0.22, "Al258 2p": 0.16, "In1 3d": 0.23, "As11 3d": 0.19, "As25 3d": 0.22, "In3 3d": 0.16, "O126 1s": 0.23, "As14 3d": 0.19, "Ga18 2p": 0.26}}], "agreement_of_the_functionals_on_the_changes": {"margin": 0.1, "all methods": {"on_each_atom's_sign": {"agree": 2, "disagree": 0}, "on_each_pair's_order": {"agree": 1, "disagree": 0}}, "r²SCAN against HSE06": {"on_each_atom's_sign": {"agree": 2, "disagree": 0}, "on_each_pair's_order": {"agree": 1, "disagree": 0}, "mean_difference": -0.07, "mean_absolute_difference_as_percent_of_the_mean_size": 7.0, "mean_absolute_difference_in_changes_between_atoms_as_percent_of_their_mean_size": 12.8}, "PBEsol against HSE06": {"on_each_atom's_sign": {"agree": 2, "disagree": 0}, "on_each_pair's_order": {"agree": 1, "disagree": 0}, "mean_difference": -0.165, "mean_absolute_difference_as_percent_of_the_mean_size": 16.4, "mean_absolute_difference_in_changes_between_atoms_as_percent_of_their_mean_size": 23.4}}, "median minutes for one hole on 32 CPUs, with each functional starting from the last one's orbitals": {"PBEsol": 7.4, "r²SCAN": 9.1, "HSE06": 51.6}, "run_times": ["single points of the ground state in VASP, in PBEsol, then r²SCAN, then HSE06, 2 runs (261 to 262 atoms): 5,581 to 5,646 s each on 32 vCPUs (AMD EPYC).", "single points with a core hole in VASP, in PBEsol, then r²SCAN, then HSE06, 8 runs (261 to 262 atoms): 3,389 to 6,158 s each on 32 vCPUs (AMD EPYC)."]}